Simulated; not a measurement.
{"formula": "Ba3GdScS6", "space_group": "R-3c", "property": "Mössbauer parameters", "of": {"nucleus": "155Gd"}, "method": {"name": "r²SCAN+rVV10", "program": "dft", "known_error": "In our tests its isomer shifts missed 17 measured ones by 0.02 mm/s on average, of a range of 0.7."}, "notes": ["The parameters are for atoms at rest. Velocities are for the γ ray of 86.5 keV. The coupling is eQVzz, for the ground level's tabulated quadrupole moment Q of +1270 mb (Stone, IAEA, INDC(NDS)-0833, 2021).", "The isomer shift is against a source in SmPd₃, from the density at the nucleus by a straight line that is fitted to the measured shifts of 17 sites. Thirteen of those sites are in closely related silicides, and none is in an oxide. In our tests on three metals, Vzz was 0.4 to 1.6 times the measured one.", "Spin–orbit coupling is left out, which can move the gradients at and beside Gd. In our tests it moved some heavy elements' by next to nothing, and Bi's in Bi₂Se₃ by over half.", "The gradients are those of the magnetic state, whose order, uneven filling of the orbitals or slight distortion can give a site a gradient or an asymmetry that the structure's symmetry forbids.", "The remaining notes are on the crystal's structure and ground state.", "The gap in r²SCAN+rVV10 is typically 20 to 30% too narrow, by our tests.", "r²SCAN+rVV10 can choose the wrong magnetic order, or give one to a crystal that really has none."], "caution": "The crystal's structure or ground state is in some doubt; see the notes after the results.", "structure": {"cell": {"a": 12.077, "c": 13.845}, "sites": [["Ba", "18e", 0.3763, 0, 0.25], ["Gd", "6a", 0, 0, 0.25], ["Sc", "6b", 0, 0, 0], ["S", "36f", 0.0241, 0.1803, 0.3856]], "relaxed_in": "r²SCAN+rVV10", "starting_structure": "a guess, made by putting other elements into another crystal's structure, and relaxing or resizing it with learned potentials"}, "values": {"sites": {"Gd": {"isomer_shift_mm_per_s": 0.51, "quadrupole_coupling_mm_per_s": -8.41, "Vzz_1e21_V_per_m2": -19.1, "asymmetry": 0, "Vzz_axis": "along c"}}}, "ground_state": {"method": "r²SCAN+rVV10", "program": "dft", "energy_above_hull_meV_per_atom": 0, "magnetic_order": "ferromagnetic", "kind_of_order_is_decided_in_this_method": false}, "notes_on_the_results": {"notes": ["No hyperfine field is given, since in our tests at Eu and Gd its contact part was 3 to 8 times the whole measured field.", "The remaining notes are on the crystal's structure and ground state.", "The magnetic order is undecided, since the lowest states are too close to rank with confidence.", "The gap depends on the order: in r²SCAN+rVV10 and on the same k-points, another state, with opposed spins and no net moment, has a gap that is 0.12 eV wider."]}, "run_times": {"this_property": ["r²SCAN+rVV10 single point with electric field gradients (22 atoms, 80 k-points, spin-polarised): 52 s on 16 vCPUs (Intel Xeon)."]}}